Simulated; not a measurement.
{"formula": "Ba2NdInS5", "space_group": "Cmc2_1", "property": "electric field gradients and quadrupole couplings", "method": {"name": "r²SCAN+rVV10", "program": "our DFT code", "known_error": "In our tests on 74 crystals, 83 quadrupole couplings of various elements lay typically 10% from the measured ones, and within 25% four times in five, though small ones can be far off."}, "notes": ["The gradients are for atoms at rest. Vzz is the tensor's principal value of largest size. A coupling is the size of eQVzz/h, for the isotope's tabulated quadrupole moment Q (Stone, IAEA, INDC(NDS)-0833, 2021). A site's number counts its element's sites in the structure's order.", "Spin–orbit coupling is left out, which can move the gradients at and beside In. In our tests it moved some heavy elements' by next to nothing, and Bi's in Bi₂Se₃ by over half.", "Any hyperfine field from the 4f moments of Nd is left out.", "The remaining notes are on the crystal's structure and ground state.", "Nd is calculated as trivalent, with its 4f electrons held in the core, so their moment and levels are left out. Its PAW file is pslibrary's, regenerated with an added f projector that was set by agreement with VASP.", "The gap in r²SCAN+rVV10 is typically 20 to 30% too narrow, by our tests."], "caution": "Some of these results are doubtful; see the notes after them.", "values": {"sites": {"Ba1": {"Vzz_1e21_V_per_m2": -5.63, "asymmetry": 0.25, "isotope": "137Ba", "quadrupole_coupling_size_MHz": 32.1, "highest_NQR_line_MHz": 16.2}, "Ba2": {"Vzz_1e21_V_per_m2": -4.97, "asymmetry": 0.41, "isotope": "137Ba", "quadrupole_coupling_size_MHz": 28.4, "highest_NQR_line_MHz": 14.6}, "Nd": {"Vzz_1e21_V_per_m2": null}, "In": {"Vzz_1e21_V_per_m2": 11.5, "asymmetry": 0.74, "Vzz_axis": "towards a neighbouring S", "isotope": "115In", "quadrupole_coupling_size_MHz": 215, "highest_NQR_line_MHz": 34.2}, "S1": {"Vzz_1e21_V_per_m2": 9.69, "asymmetry": 0.93, "isotope": "33S", "quadrupole_coupling_size_MHz": 16.3, "highest_NQR_line_MHz": 9.23}, "S2": {"Vzz_1e21_V_per_m2": 0.69, "asymmetry": 0.6, "isotope": "33S", "quadrupole_coupling_size_MHz": 1.15, "highest_NQR_line_MHz": 0.609}, "S3": {"Vzz_1e21_V_per_m2": 6.18, "asymmetry": 0.22, "isotope": "33S", "quadrupole_coupling_size_MHz": 10.4, "highest_NQR_line_MHz": 5.23}, "S4": {"Vzz_1e21_V_per_m2": 1.11, "asymmetry": 0.0, "isotope": "33S", "quadrupole_coupling_size_MHz": 1.87, "highest_NQR_line_MHz": 0.933}, "S5": {"Vzz_1e21_V_per_m2": 11.7, "asymmetry": 0.08, "isotope": "33S", "quadrupole_coupling_size_MHz": 19.6, "highest_NQR_line_MHz": 9.8}}}, "structure": {"cell": {"a": 4.185, "b": 18.144, "c": 12.894}, "sites": [["Ba", "4a", 0, 0.1132, 0], ["Ba", "4a", 0, 0.1319, 0.3705], ["Nd", "4a", 0, 0.2127, 0.6659], ["In", "4a", 0, 0.4537, 0.2418], ["S", "4a", 0, 0.0476, 0.6348], ["S", "4a", 0, 0.2887, 0.0216], ["S", "4a", 0, 0.3188, 0.3139], ["S", "4a", 0, 0.3623, 0.6828], ["S", "4a", 0, 0.4939, 0.9134]], "relaxed_in": "r²SCAN+rVV10", "starting_structure": "a calculated one from the Alexandria database"}, "ground_state": {"method": "r²SCAN+rVV10", "program": "our DFT code", "energy_above_hull_meV_per_atom": 11, "magnetic_order_without_4f_moments": "none"}, "notes_on_the_results": {"notes": ["In 10²¹ V/m², Vzz comes out as −4.02 (asymmetry 0.66) at Nd. That isn't given as a value, since the 4f electrons are frozen as a round shell, which leaves out their own gradient.", "By Löwdin's projections, In's p orbital along the axis of Vzz holds 0.49 electrons, and the two across it 0.54 each on average. These counts move charge from anions to cations, so they compare only between sites with like neighbours, and to about 0.03 electron. In our tests an imbalance of under 0.2 electron followed the gradient poorly.", "Where the asymmetry is near 1, Vzz's sign and axis say little."]}, "run_times": {"this_property": ["Our DFT code, r²SCAN+rVV10 single point with electric field gradients (18 atoms, 80 k-points): 22 s on 16 vCPUs (Intel Xeon).", "Our DFT code, r²SCAN+rVV10 single point (18 atoms, 80 k-points): 26 s on 16 vCPUs (Intel Xeon).", "Together these used 13 vCPU-minutes."]}}